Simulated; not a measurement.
{"formula": "Y2Ga3Sn3", "space_group": "Pmmm", "property": "plasma frequency and Fermi velocity", "method": {"name": "r²SCAN", "program": "The DFT code and BoltzTraP2 26.3.1", "known_error": "In our tests on 28 metals, its plasma frequencies missed the measured ones by 13% in the median and were mostly too high, most of all in the magnets Fe and FeSn, at 1.7 and 2.6 times the measured."}, "notes": ["BoltzTraP2 interpolated the bands from 3600 irreducible k-points. The sums over the Fermi surface are at 300 K, without spin–orbit coupling. The plasma frequency is Drude's, unscreened. All electrons are taken to have one mean free path λ, which isn't calculated. Correlations that make electrons heavier are left out.", "The remaining notes are on the crystal's structure and ground state.", "r²SCAN puts grey tin, the reference for Sn, about 0.1 eV per atom too far below white tin, the metal (against the real difference in Mehl et al., arXiv:2010.07168). So a metal's formation energy can be about 0.1 eV too high for each Sn atom, as our fit to measured intermetallics also finds, with a wide scatter. That changes its energy above the hull only where elemental Sn is a competing phase."], "values": {"plasma_frequency_eV": 5.73, "rms_fermi_velocity_1e5_m_per_s": 8.78, "resistivity_times_mean_free_path_1e-16_ohm_m2": 14.3, "lowest_plasma_frequency_eV": 4.83, "highest_plasma_frequency_eV": 6.14, "resistivity_times_mean_free_path_along_best_axis_1e-16_ohm_m2": 12.7, "resistivity_times_mean_free_path_along_worst_axis_1e-16_ohm_m2": 18.2}, "structure": {"cell": {"a": 4.32, "b": 4.436, "c": 9.445}, "sites": [["Y", "2q", 0, 0, 0.2418], ["Ga", "1b", 0.5, 0, 0], ["Ga", "2t", 0.5, 0.5, 0.2277], ["Sn", "1d", 0.5, 0, 0.5], ["Sn", "1e", 0, 0.5, 0], ["Sn", "1g", 0, 0.5, 0.5]], "relaxed_in": "r²SCAN", "starting_structure": "a calculated one from the Alexandria database"}, "ground_state": {"method": "r²SCAN", "program": "dft", "energy_above_hull_meV_per_atom": 89, "magnetic_order": "none"}, "notes_on_the_results": {"notes": ["The plasma frequency is 6.14 eV along a, 6.12 along b and 4.83 along c, with a root mean square of 5.73. On their own k-mesh, these sums have 0.37 states per eV and atom at the Fermi level.", "The resistivity times λ is 12.7 × 10⁻¹⁶ Ω m² along a, 13.1 along b and 18.2 along c, with a harmonic mean of 14.3."]}, "run_times": {"this_property": ["r²SCAN single point with band energies (8 atoms, 252 k-points, bands at 90 k-points): 14 s on 4 vCPUs (AMD EPYC).", "r²SCAN single point with band energies, 9 runs (8 atoms, 252 k-points): from 10 s (bands at 198 k-points) to 31 s (bands at 1,800 k-points) on 16 vCPUs (AMD EPYC), summing to 2.5 min.", "BoltzTraP2, band interpolation and Boltzmann transport, 4 runs (8 atoms): from 9 s (5 bands, 90 irreducible k-points) to 21 s (6 bands, 1,331 irreducible k-points) on 4 vCPUs (AMD EPYC), summing to 56 s.", "BoltzTraP2, band interpolation and Boltzmann transport (8 atoms, 6 bands, 3,600 irreducible k-points): 62 s on 32 vCPUs (AMD EPYC).", "Together these used 78 vCPU-minutes."]}}